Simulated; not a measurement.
{"formula": "Li2La2Si3", "space_group": "Cmcm", "property": "Seebeck coefficient against doping and temperature", "of": {"carriers": "holes"}, "method": {"name": "Boltzmann equation at a constant relaxation time, on HSE06's bands with spin–orbit coupling, as our own script fitted them to its levels and r²SCAN's", "program": "The DFT code and BoltzTraP2 26.3.1", "known_error": "In our tests on five undoped semimetals at 300 K, it had the wrong sign in two, and missed the measured coefficients by 8 to 79 μV/K, while it gave another, Fe₂VAl, a false gap of about 1 eV. In later tests with the DFT code on ScAs and WSi₂, whose bands overlap by over 1 eV, it had the right signs, and missed their small coefficients by up to 7 μV/K. Our only test on a doped crystal whose bands overlap by over 0.1 eV in r²SCAN was Cu₃SbSe₄, which is really a semiconductor, and there it missed measured coefficients by up to 370 μV/K."}, "notes": ["BoltzTraP2 interpolated the bands from 663 k-points that symmetry leaves distinct, and misses further points near the edges by about 5 meV.", "Each mass is that of one parabolic band with as many holes and the same conductivity or Seebeck coefficient. Those are of the holes alone, and count the undoped crystal's own among them.", "The values without an axis are for grains of all orientations side by side.", "While one sign of carrier conducts, the coefficient depends on how the relaxation time changes with energy, and not on its length. The second set of values has scattering in proportion to the density of states, which in doped crystals missed measurements by more, nearly always falling short, and sometimes had the wrong sign. Among undoped semimetals it had the measured sign in CoSi, NbP, NbAs, TaAs and ScAs, but on r²SCAN's bands not in Fe₂VAl.", "Doping only moves the Fermi level in the static crystal's bands, which is crude at 10²¹ per cm³. Phonon drag and polarons are left out, and whether the crystal can be so doped or so heated isn't calculated."], "caution": "Some of these results are doubtful; see the notes after them.", "values": {"net_doping_per_cm3": [1e+18, 1e+19, 1e+20, 1e+21], "seebeck_coefficient_microvolt_per_K": {"300 K": [-14, -13, -2, 14], "600 K": [-14, -13, -4, 26], "900 K": [-12, -12, -6, 28]}, "seebeck_coefficient_with_scattering_by_density_of_states_microvolt_per_K": {"300 K": [12, 13, 13, 6], "600 K": [18, 18, 18, 5], "900 K": [18, 18, 18, 4]}, "seebeck_coefficient_by_axis_microvolt_per_K": {"a": {"300 K": [-19, -18, -8, 10], "600 K": [-25, -24, -15, 26], "900 K": [-24, -24, -17, 32]}, "b": {"300 K": [-1, 2, 26, 11], "600 K": [4, 5, 20, 22], "900 K": [-2, -1, 7, 23]}, "c": {"300 K": [-12, -12, -5, 19], "600 K": [-10, -10, -2, 29], "900 K": [-5, -5, 0, 27]}}, "conductivity_over_relaxation_time_1e18_per_ohm_m_s": {"300 K": [50, 50, 49, 82], "600 K": [59, 59, 58, 80], "900 K": [67, 67, 67, 79]}, "conductivity_over_relaxation_time_by_axis_1e18_per_ohm_m_s": {"a": {"300 K": [63, 63, 60, 86], "600 K": [73, 72, 71, 87], "900 K": [82, 82, 81, 90]}, "b": {"300 K": [20, 20, 21, 55], "600 K": [28, 28, 29, 50], "900 K": [35, 35, 35, 46]}, "c": {"300 K": [68, 68, 66, 110], "600 K": [75, 75, 75, 100], "900 K": [84, 84, 84, 100]}}, "undoped_seebeck_coefficient_microvolt_per_K": {"300 K": -14, "600 K": -14, "900 K": -12}, "undoped_seebeck_coefficient_with_scattering_by_density_of_states_microvolt_per_K": {"300 K": 12, "600 K": 18, "900 K": 18}, "undoped_seebeck_coefficient_by_axis_microvolt_per_K": {"a": {"300 K": -19, "600 K": -25, "900 K": -24}, "b": {"300 K": -1, "600 K": 4, "900 K": -2}, "c": {"300 K": -12, "600 K": -10, "900 K": -5}}, "undoped_conductivity_over_relaxation_time_1e18_per_ohm_m_s": {"300 K": 50, "600 K": 59, "900 K": 67}, "undoped_conductivity_over_relaxation_time_by_axis_1e18_per_ohm_m_s": {"a": {"300 K": 63, "600 K": 73, "900 K": 82}, "b": {"300 K": 20, "600 K": 28, "900 K": 35}, "c": {"300 K": 68, "600 K": 75, "900 K": 84}}, "undoped_carriers_of_each_sign_per_cm3": {"300 K": 1.5e+20, "600 K": 2.3e+20, "900 K": 3.4e+20}, "fermi_level_below_the_valence_band_top_eV": {"300 K": [0.18, 0.19, 0.21, 0.39], "600 K": [0.19, 0.2, 0.21, 0.39], "900 K": [0.2, 0.21, 0.22, 0.38]}, "conductivity_mass_in_electron_masses": {"300 K": [0.18, 0.18, 0.19, 0.34], "600 K": [0.22, 0.22, 0.23, 0.37], "900 K": [0.28, 0.28, 0.29, 0.41]}, "seebeck_mass_in_electron_masses": {"300 K": [0.75, 0.75, 0.79, 0.51], "600 K": [0.78, 0.79, 0.79, 0.61], "900 K": [0.77, 0.77, 0.77, 0.65]}, "highest_power_factor_over_relaxation_time_1e10_W_per_m_K2_s": {"300 K": 4.3, "600 K": 6.2, "900 K": 6.3}, "doping_at_that_power_factor_per_cm3": {"300 K": 5e+20, "600 K": 8e+20, "900 K": 1e+21}, "seebeck_coefficient_at_that_power_factor_microvolt_per_K": {"300 K": 26, "600 K": 29, "900 K": 28}, "overlap_of_these_bands_eV": 0.35}, "structure": {"cell": {"a": 4.524, "b": 18.851, "c": 6.927}, "sites": [["Li", "8f", 0, 0.1878, 0.0605], ["La", "4c", 0, 0.3396, 0.25], ["La", "4c", 0, 0.5524, 0.25], ["Si", "4c", 0, 0.7196, 0.25], ["Si", "8f", 0, 0.0563, 0.578]], "relaxed_in": "r²SCAN", "starting_structure": "a calculated one from the Materials Project"}, "ground_state": {"method": "r²SCAN", "program": "dft", "energy_above_hull_meV_per_atom": 0, "magnetic_order": "none"}, "notes_on_the_results": {"notes": ["The bands are r²SCAN's, corrected by a fit to HSE06's own levels at 66 k-points. Near the edges the fit misses a point that is left out of it by about 28 meV, on average.", "The bands have an overlap of 0.35 eV, against an overlap of 0.31 eV in r²SCAN with spin–orbit coupling. A narrow gap or an overlap can change much with the method, and these results with it. HSE06 places f bands only roughly, so these results would be unreliable if the narrow f bands of La lay near a band edge, which this calculation doesn't tell.", "Within 0.3 eV of their top, the valence bands have maxima at a point near k = (0.19, 0.05, 0) (2 valleys), at a point near k = (0, 1, 0.12) (2 valleys, 0.04 eV lower), at a point near k = (0, 0.62, 0.05) (4 valleys, 0.09 eV lower), at a point near k = (0, 0, 0.13) (2 valleys, 0.11 eV lower) and further off at other points. Here k is in the reciprocal axes of the conventional cell. Near the valence band's top the fit misses one of HSE06's own levels by 28 meV, so a valley there may be only the fit's, and the holes' masses and coefficients may be well off. Valleys with a barrier of under 15 meV between them count as one.", "If the real crystal has a gap, even HSE06 may leave it too narrow or closed, since the structure was relaxed without one, which can move the bonds that set it.", "The undoped crystal's own electrons and holes change the coefficient by 10 μV/K or more up to 10²⁰ per cm³ at 300 K, up to 10²¹ at 600 K and up to 10²¹ at 900 K, and the second set's often at heavier doping and lower temperature too. Those values, of which some even have their sign reversed, hang on the overlap, and on giving electrons and holes the same relaxation time.", "The undoped values hang on the overlap, and the coefficient above all on the assumption that electrons and holes have the same relaxation time. At 300, 600 and 900 K the two sets disagree even in its sign, so the bands alone don't settle it.", "The highest power factor is sought among the dopings of 10¹⁷ to 10²¹ per cm³ that give the coefficient the carriers' own sign, and leave the Fermi level within 0.5 eV of the overlap. At 900 K it is still rising at one of those limits. At 300, 600 and 900 K its coefficient is under 100 μV/K in size, so the carriers' own conduction of heat would leave a poor thermoelectric."]}, "run_times": {"this_property": ["r²SCAN+SOC single point with band energies, 9 runs (14 atoms, 162 k-points): from 16 s (bands at 12 k-points) to 81 s (bands at 127 k-points) on 16 vCPUs (Intel Xeon), summing to 6.6 min.", "Gaussian-process model of a hybrid's correction to the bands, 5 runs: 2 to 3 s each on 4 vCPUs, summing to 14 s.", "HSE06+SOC single point with band energies, 4 runs (14 atoms, 36 k-points, light settings): from 2.8 min to 4.0 min (both of those: bands at 12 k-points) on 16 vCPUs, summing to 13 min.", "BoltzTraP2, band interpolation and Boltzmann transport (14 atoms, 11 bands, 663 irreducible k-points): 13 s on 4 vCPUs (Intel Xeon).", "BoltzTraP2, band interpolation and search for valleys (14 atoms, 11 bands, 663 irreducible k-points): 11 s on 4 vCPUs (Intel Xeon).", "Together these used 5.3 vCPU-hours."]}}